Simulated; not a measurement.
{"material": "amorphous Si₅₀K₃₀P₁₅Na₅ oxide", "nominal_atomic_percent": {"K": 11.76, "Na": 1.96, "O": 60.78, "P": 5.88, "Si": 19.61}, "how_its_cells_were_made": "The learned potential PET-MAD-S 1.6 cooled 6 melts of about 102 atoms (starting temperature 3800 to 4200 K) at 83 to 93 K/ps, with its pressure corrected to DFT's, to 45% of their starting temperature, and then to 300 K in a few ps. VASP, in r²SCAN+rVV10 without spin, then relaxed each glass's atoms and volume at 0 K. Springs kept the hot anions from pairing. So fast a quench leaves more disorder than a real glass has, and the composition may really crystallise or unmix.", "cell": "Number 4 of 6. One cell's values scatter about the glass's.", "atoms_in_the_cell": {"K": 12, "Na": 2, "O": 62, "P": 6, "Si": 20}, "structure": {"method": "A learned potential's quench, last relaxed in r²SCAN+rVV10 by our DFT code.", "cubic_cell_side_angstrom": 11.878, "positions_angstrom": {"K": [[10.55, 6.8, 0.45], [5.48, 6.06, 4.79], [9.15, 2.98, 2.57], [1.27, 10.91, 5.96], [6.43, 7.44, 10.31], [0.72, 9.01, 8.94], [0.93, 3.33, 5.7], [10.7, 7.03, 5.28], [4.44, 10.57, 0.57], [9.01, 9.94, 9.36], [4.25, 9.05, 7.34], [2.81, 6.34, 0.8]], "Na": [[4.47, 3.87, 10.7], [2.56, 8.46, 3.98]], "O": [[10.02, 1.27, 6.73], [8.05, 0.64, 3.64], [11.63, 9.6, 1.51], [7.1, 11.76, 1.26], [9.16, 7.81, 7.47], [0.98, 5.79, 6.06], [4.89, 5.26, 2.35], [7.97, 6.34, 5.75], [10.99, 4.08, 10.33], [6.17, 10.85, 5.54], [3.29, 5.67, 10.14], [6.74, 3.48, 1.32], [0.6, 2.07, 11.29], [11.78, 3.47, 3.37], [1.21, 4.63, 8.81], [5.71, 11.65, 7.93], [3.4, 10.09, 10.09], [8.4, 3.29, 7.42], [1.72, 10.75, 0.45], [3.5, 4.62, 7.69], [2.88, 2.08, 3.26], [8.1, 0.35, 10.84], [1.73, 0.17, 10.21], [8.63, 4.86, 0.46], [8.26, 11.2, 7.14], [3.21, 6.98, 5.6], [10.88, 10.73, 7.61], [11.3, 3.97, 0.98], [4.15, 0.64, 9.84], [2.26, 6.91, 7.94], [4.44, 0.85, 4.97], [3.64, 10.17, 4.84], [11.0, 3.42, 7.79], [10.8, 5.95, 8.51], [7.6, 2.98, 10.93], [2.14, 8.75, 1.83], [9.4, 7.54, 10.18], [1.16, 8.31, 6.18], [4.16, 2.98, 1.1], [11.48, 0.02, 0.22], [4.04, 2.02, 7.62], [9.43, 1.82, 9.26], [5.51, 11.21, 3.14], [9.96, 11.12, 5.12], [3.69, 3.32, 5.39], [2.73, 11.38, 8.03], [5.41, 2.82, 3.41], [0.44, 5.78, 2.35], [8.06, 5.97, 8.34], [6.92, 1.44, 6.35], [6.55, 7.78, 7.36], [6.27, 5.03, 11.27], [5.85, 3.82, 6.8], [1.77, 3.78, 1.63], [6.28, 2.14, 8.78], [6.91, 9.86, 11.25], [9.86, 2.16, 11.81], [8.14, 10.19, 3.22], [10.36, 11.61, 2.6], [2.26, 1.15, 0.92], [0.9, 8.44, 11.51], [9.3, 10.45, 0.45]], "P": [[7.35, 4.23, 0.04], [2.97, 11.39, 9.51], [1.88, 6.97, 6.34], [1.2, 9.32, 0.8], [7.79, 6.98, 7.09], [0.37, 4.3, 2.22]], "Si": [[6.8, 11.74, 6.72], [9.44, 6.8, 8.82], [4.82, 11.17, 4.65], [5.29, 3.79, 2.06], [10.68, 10.89, 1.17], [11.5, 4.55, 8.87], [5.01, 1.1, 8.55], [11.23, 3.01, 11.54], [7.07, 11.42, 2.82], [9.72, 2.43, 7.8], [9.85, 11.5, 6.73], [7.8, 10.98, 11.87], [8.72, 1.82, 10.71], [4.15, 2.25, 4.25], [4.24, 3.47, 6.91], [2.73, 2.46, 1.69], [6.9, 2.72, 7.35], [9.23, 11.33, 3.73], [2.59, 5.5, 8.75], [1.15, 0.48, 11.75]]}}, "density": {"method": "The volume that VASP's r²SCAN+rVV10 gave after the learned potential's quench.", "known_error": "It was 4% from the measured density (root mean square) in 45 oxide glasses and dense films.", "g_per_cm3": 2.23}, "thermal_conductivity": {"method": "Calculated by the harmonic theory of Allen and Feldman, in r²SCAN+rVV10 without spin, by our plane-wave PAW DFT code. That relaxed the cell's atoms again at its volume, to 0.003 eV/Å, and found its force constants by perturbation theory, at 500 eV and Γ. They were interpolated to 4×4×4 wavevectors, with the long-ranged forces of the Born charges. A mode's diffusivity sums its couplings to the others by the heat flux, and we gave that sum's delta function a Gaussian's standard deviation of 1.3 meV, which is four spacings of the lower half of the modes. The modes have Bose–Einstein statistics, and the structure is frozen at every temperature. Anharmonicity, the long free paths of sound waves, any electrons' heat and a film's interfaces are left out.", "known_error": "It usually reads low, and it failed its check on films. For about 55 bulk oxide glasses at room temperature, it gave a median 0.8 of the measured value, and 0.65 to 1.1 for eight in ten. About a quarter of those were measured as diffusivities, which we multiplied by our own heat capacities. For 19 oxide and nitride films the median was 0.8 too, but that range was 0.5 to 1.6, and it predicted the changes between one laboratory's films no better than assuming none. In–Zn and In–Ga–Zn oxides read 0.45 to 0.75, and no oxide of Hf or Zr could be checked. Other temperatures are nearly unchecked, and the cold values can be much lower still, as Si₃N₄'s was at 100 K.", "cautions": ["Some of these results are doubtful; see the notes after them."], "at_300_k_w_per_m_k": 0.468, "along_x_y_and_z_at_300_k_w_per_m_k": [0.554, 0.315, 0.535], "by_temperature_w_per_m_k": {"100 K": 0.292, "150 K": 0.361, "200 K": 0.407, "250 K": 0.441, "300 K": 0.468, "400 K": 0.507, "500 K": 0.532, "600 K": 0.55}, "notes_on_the_results": {"cautions": ["In this cell, some interpolated modes away from Γ are imaginary, and are left out."]}}, "dielectric_response": {"method": "Perturbation theory in r²SCAN+rVV10 by our DFT code, on a shifted 2×2×2 mesh, with the ions' part from the harmonic modes at Γ. One soft mode can dominate that part in a cell.", "known_error": "These weren't themselves checked against measurements. In 356 oxide cells both constants were a median 2% above those of a method in VASP, whose static constant erred by about 25% against measured oxides. That one was 1.6 to 1.8 times too high for five of nine films with much La or Zr, and only 0.4 to 0.6 of the four highest measured constants, those of Nb₂O₅, SrTa₂O₆, LaLuO₃ and a bismuth borate.", "electronic_dielectric_constant": 2.12, "static_dielectric_constant": 6.5, "mean_born_charges_e": {"K": 1.17, "Na": 1.07, "O": -1.53, "P": 3.04, "Si": 3.02}}, "run_times": ["r²SCAN+rVV10 relaxation, perturbation theory with a field and Allen–Feldman sums in our DFT code (102 atoms): 595 s on 16 vCPUs (AMD EPYC)."]}